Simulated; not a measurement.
{"formula": "Li2NpSnCl8", "space_group": "P-1", "property": "band gap", "method": {"name": "HSE06, without phonons or spin–orbit coupling", "program": "dft", "known_error": "We have no test on such magnets, and in our tests on four magnetic dioxides of actinides HSE06 missed the measured gap by 0.3 eV on average."}, "notes": ["Spin–orbit coupling, which is left out, splits a partly filled f shell, and may change this gap markedly.", "Coordinates of k are in the reciprocal axes of the conventional cell.", "The remaining notes are on the crystal's structure and ground state.", "A partly filled 5f shell has several states in r²SCAN, and a calculation can end in one that is up to 0.1 eV per atom above the lowest, with another gap and another ranking of the magnetic orders.", "The ground state's moments on neptunium are the spins alone, without the orbital moments that spin–orbit coupling brings. The real moments on neptunium, and their order, may be quite different, or they may vanish.", "r²SCAN puts the filled 5f levels of neptunium too high and the empty ones too low, so the real gap may be much wider than r²SCAN's, as it was by 1.5 to 2 eV in our tests of three dioxides.", "r²SCAN+rVV10 can choose the wrong magnetic order, or give one to a crystal that really has none."], "caution": "The crystal's structure or ground state is in some doubt; see the notes after the results.", "structure": {"cell": {"a": 6.309, "b": 6.475, "c": 8.396, "alpha": 72.03, "beta": 90.11, "gamma": 78.75}, "sites": [["Li", "2i", 0.4574, 0.3552, 0.6757], ["Np", "1a", 0, 0, 0], ["Sn", "1b", 0, 0, 0.5], ["Cl", "2i", 0.1173, 0.2315, 0.1759], ["Cl", "2i", 0.1007, 0.2592, 0.707], ["Cl", "2i", 0.3815, 0.751, 0.0491], ["Cl", "2i", 0.4117, 0.7385, 0.5583]], "relaxed_in": "r²SCAN+rVV10", "starting_structure": "a calculated one from the Alexandria database"}, "values": {"band_gap_eV": 2.23, "gap_type": "direct", "valence_top_at": "zone-boundary point k = (0.5, 0, −0.5)", "conduction_bottom_at": "zone-boundary point k = (0.5, 0, −0.5)", "least_direct_gap_eV": 2.23, "band_gap_with_spin_orbit_eV": null}, "ground_state": {"method": "r²SCAN+rVV10", "program": "dft", "energy_above_hull_meV_per_atom": 84, "band_gap_eV": 1.17, "band_gap_with_spin_orbit_eV": 1.19, "magnetic_order": "ferromagnetic", "kind_of_order_is_decided_in_this_method": false}, "notes_on_the_results": {"notes": ["Both edges belong to the majority spin.", "The conduction bands are as low at the zone-boundary point k = (0.5, 0.5, 0), to within 0.01 eV.", "HSE06 with spin–orbit coupling isn't set up here for magnets. The change that the coupling makes in r²SCAN+rVV10 would leave a gap of 2.25 eV, but what it does to this partly filled shell there needn't hold in HSE06.", "The remaining notes are on the crystal's structure and ground state.", "The magnetic order is undecided, since the lowest states are too close to rank with confidence.", "The gap depends on the order: in r²SCAN+rVV10 and on the same k-points, another state, with opposed spins and no net moment, has a gap that is 0.07 eV wider."]}, "run_times": {"this_property": ["HSE06 single point with band energies, 2 runs (12 atoms, 24 k-points, bands at 4 k-points, spin-polarised): 3.1 to 7.5 min each on 16 vCPUs (Intel Xeon).", "PBEsol+U single point, 2 runs (12 atoms, 12 k-points, spin-polarised): 21 s to 1.9 min each on 4 vCPUs (Intel Xeon).", "PBEsol+U search for the lowest filling of the orbitals (12 atoms, 12 k-points, spin-polarised, light settings): 3.1 min on 4 vCPUs (Intel Xeon).", "Together these used 3.2 vCPU-hours."]}}